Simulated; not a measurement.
{"formula": "K2TiTe2S", "space_group": "C2/c", "property": "orbital make-up of the electronic states", "method": {"name": "r²SCAN+rVV10, with Löwdin's projections of the states", "program": "our DFT code", "known_error": "In our tests on 61 crystals, our DFT code and VASP agreed within 0.05 eV on a centre and 1 point on a share nine times in ten, but another choice of orbitals often changes a share by 10 to 60% of itself, and typically moves a centre by 0.1 eV, or by 0.3 for an early metal's d and 0.7 for a metal's p."}, "notes": ["Our DFT code projects the states on free atoms' orbitals, made orthogonal by Löwdin's method, and our own script averages over energy, so counts and shares are approximate.", "A shell's centre is the mean energy of the middle 80% of its filled states, over all its element's atoms, and its marks are the means around their 10% and 90% points. Its count includes its share of the bonds, so a formally empty shell has one too.", "Energies are from the valence-band top, and states are counted down to −17 eV. A shell may have gaps between its marks, so its centre is a mean and needn't be a level. Weight in a distant band can pull a mark far out, and the centre too.", "The shares of the highest filled and the lowest empty state are means over any states that are degenerate with them. Those within 0.3 eV can differ, since a flatter band nearby can outweigh that state.", "The rest of the states lies in shells that aren't named, such as most elements' outer s, or in no orbital, as between the atoms. Most metals' empty p shells aren't projected on, so their neighbours' counts and shares take in part of that weight.", "These states are calculated without spin–orbit coupling, which would split Te 5p.", "The remaining notes are on the crystal's structure and ground state.", "Without spin–orbit coupling, a narrow gap in r²SCAN+rVV10 of a compound of Sb, Te, Hg or Tl can be too wide as well as too narrow."], "structure": {"cell": {"a": 13.19, "b": 8.097, "c": 7.546, "beta": 100.89}, "sites": [["K", "8f", 0.1462, 0.1378, 0.1506], ["Ti", "4e", 0, 0.5957, 0.25], ["Te", "8f", 0.1393, 0.4437, 0.5058], ["S", "4e", 0, 0.8663, 0.25]], "relaxed_in": "r²SCAN+rVV10", "starting_structure": "a calculated one from the Open Quantum Materials Database"}, "values": {"filled_shells": {"K 3p": {"electrons_per_atom": 6.0, "centre_eV": -14.06, "lower_mark_eV": -14.2, "upper_mark_eV": -14.0}, "Ti 3d": {"electrons_per_atom": 2.7, "centre_eV": -2.35, "lower_mark_eV": null, "upper_mark_eV": -1.1}, "Te 5s": {"electrons_per_atom": 1.8, "centre_eV": -10.49, "lower_mark_eV": -11.0, "upper_mark_eV": -9.5}, "Te 5p": {"electrons_per_atom": 4.8, "centre_eV": -2.01, "lower_mark_eV": -3.4, "upper_mark_eV": -0.7}, "S 3p": {"electrons_per_atom": 4.9, "centre_eV": -2.55, "lower_mark_eV": -3.3, "upper_mark_eV": -1.3}}, "shares_within_0.3_eV_of_the_valence_band_top_percent": {"Te 5p": 83, "Ti 3d": 10, "S 3p": 3, "Te 5s": 1, "the rest": 4}, "shares_within_0.3_eV_of_the_conduction_band_bottom_percent": {"Ti 3d": 82, "Te 5p": 10, "S 3p": 1, "Te 5s": 1, "the rest": 6}, "shares_of_the_highest_filled_state_percent": {"Te 5p": 86, "Ti 3d": 8, "S 3p": 3, "the rest": 3}, "shares_of_the_lowest_empty_state_percent": {"Ti 3d": 84, "Te 5p": 5, "Te 5s": 1, "S 3p": 1, "the rest": 9}}, "ground_state": {"method": "r²SCAN+rVV10", "program": "our DFT code", "energy_above_hull_meV_per_atom": 49, "magnetic_order": "none"}, "notes_on_the_results": {"notes": ["Part of Ti 3d lies far down, among the s bands, which pull its lower mark down to −5.1 eV, so that isn't given as a value.", "The highest energy at which K 3p holds most of the states is −13.99 eV, and the next band begins 1.65 eV above that."]}, "run_times": {"this_property": ["Our DFT code, r²SCAN+rVV10 single point with density of states (12 atoms, 100 k-points, 8×8×8 k-mesh for the density of states): 49 s on 16 vCPUs (Intel Xeon)."]}}